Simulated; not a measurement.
{"formula": "TlCdCo2Cl8", "space_group": "P-1", "property": "refractive index and optical absorption", "method": {"name": "r²SCAN+U+rVV10 by independent particles, moved to HSE06's gap, without excitons, local fields, phonons or spin–orbit coupling", "program": "dft", "known_error": "Our tests don't cover a spectrum that fails its checks."}, "notes": ["HSE06 can hold up moments and open a false gap in a compound that is really a metal, as many with one d electron or a mixed valence are.", "The remaining notes are on the crystal's structure and ground state.", "In our tests on five chlorides and bromides, the gap in r²SCAN with a U was up to 1.5 eV too narrow.", "r²SCAN+U+rVV10 can choose the wrong magnetic order, or give one to a crystal that really has none."], "caution": "Some of these results are doubtful; see the notes after them.", "values": {"refractive_index_at_589_nm": null, "onset_of_direct_absorption_at_1_per_μm_eV": null}, "structure": {"cell": {"a": 6.212, "b": 6.274, "c": 9.422, "alpha": 71.56, "beta": 72.24, "gamma": 60.49}, "sites": [["Tl", "1a", 0, 0, 0], ["Cd", "1h", 0.5, 0.5, 0.5], ["Co", "2i", 0.2513, 0.2435, 0.2514], ["Cl", "2i", 0.1125, 0.7858, 0.676], ["Cl", "2i", 0.2066, 0.575, 0.3223], ["Cl", "2i", 0.3483, 0.3058, 0.0015], ["Cl", "2i", 0.4278, 0.1136, 0.6676]], "relaxed_in": "r²SCAN+U+rVV10 (U = 2.3 eV on Co)", "starting_structure": "a calculated one from the Alexandria database"}, "ground_state": {"method": "r²SCAN+U+rVV10", "program": "dft", "energy_above_hull_meV_per_atom": 129, "magnetic_order": "antiferromagnetic", "kind_of_order_is_decided_in_this_method": false}, "notes_on_the_results": {"notes": ["The unshifted direct gap is under 0.15 eV. The dipoles grow as one over that gap, and a shift doesn't shrink them, so the absorption near the edge can be far too high. So none of the figures in these notes is given as a value.", "Optical spectrum by independent particles, in the DFT code with r²SCAN+U+rVV10, without excitons, local fields, phonons or spin–orbit coupling. Every transition is moved up by 0.19 eV, which makes the least direct gap 0.29 eV, as in HSE06. That is also its band gap.", "The transition across r²SCAN+U+rVV10's least direct gap is weak: its Kane energy 2|p|²/m is 0.04 eV, as a mean over polarisations. No transition at that point up to 3.0 eV higher has a mean Kane energy of 1 eV. But absorption is strong just above that gap, from transitions at other k-points, so this one doesn't describe the edge, which is given no Kane energy.", "Averaged over polarisations, absorption reaches 1 per μm (10⁴ cm⁻¹) at 0.29 eV, which is at the band gap of 0.29 eV, and 10 per μm at 0.36 eV. At 589 nm (2.10 eV) it is 3.2 per μm.", "The polarisations' onsets lie close together: their spread, from where one reaches 1 per μm to where all do, is 0.07 eV.", "Up to 7 eV, the mean ε₂, smoothed by 0.1 eV, has peaks of 20 at 0.4 eV, 0.75 at 3.4 eV and 1.1 at 4.1 eV.", "With the ions held, the mean permittivity is 14.33 in the static limit, for a long-wave index of 3.78 and a birefringence of 2.934. At 589 nm the mean refractive index is 1.71 (1.59 at 45° from b, 1.72 at 39° from c and 1.83 at 16° from a), with a birefringence of 0.240. That photon's energy lies above the direct gap, so the index there is the real part of a complex one, and can change fast with the wavelength. The mean index rises by 0.1037 from 656 to 486 nm, for an Abbe number of 6.9, which doesn't count, since the crystal absorbs at or near those wavelengths.", "Sunlight (AM1.5G) offers 69.0 mA/cm² above the band gap of 0.29 eV, of which a film 500 nm thick on a mirror, with no reflection at its front, absorbs 64.2. With only the radiative loss of a perfect absorber with that gap, the film's efficiency would be 4.2%.", "The shift exceeds the gap that it corrects, so the strength of the absorption near the edge is uncertain. In a magnet one shift for all transitions is crude, and those within an ion's own shell, which colour many such crystals, are missing. With Tl, spin–orbit coupling could lower the edge by anything from almost nothing to about 1.2 eV, and no value from this spectrum is corrected for that. If p, d or f levels of Tl form a band edge, spin–orbit coupling mixes them, which can brighten a weak or forbidden transition, though not one that parity forbids.", "The remaining notes are on the crystal's structure and ground state.", "The crystal's relaxation began in space group R-3 with 12 atoms in the primitive cell, and didn't keep that symmetry.", "The magnetic order is undecided, since the lowest states are too close to rank with confidence."]}, "run_times": {"this_property": ["HSE06 single point with band energies, 3 runs (24 atoms, 18 k-points, spin-polarised): from 2.7 min to 4.4 min (both of those: bands at 9 k-points) on 32 vCPUs (Intel Xeon), summing to 11 min.", "PBEsol+U single point, 2 runs (24 atoms, 6 k-points, spin-polarised): 10 to 14 s each on 4 vCPUs (Intel Xeon).", "PBEsol+U search for the lowest filling of the orbitals (24 atoms, 6 k-points, spin-polarised, light settings): 1.7 min on 4 vCPUs (Intel Xeon).", "r²SCAN+U+rVV10 single point with independent-particle optics (24 atoms, 240 k-points, 252 bands, k·p interpolation between the k-points, spin-polarised): 13 min on 16 vCPUs (Intel Xeon).", "r²SCAN+U+rVV10 single point with independent-particle optics (24 atoms, 240 k-points, 1 k-point for the optics, 50 empty bands, spin-polarised): 9.9 min on 16 vCPUs (Intel Xeon).", "Together these used 12 vCPU-hours."]}}